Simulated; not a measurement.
{"series": "A free film of a compound in the phase non-polar orthorhombic (Pbcn) with (001) faces, 8 layers of cations thick, at its crystal's own lattice, bare", "what_changes": "the compound", "about": "These values are gathered from the members' own records, and the series may have further members that aren't given here. A pair of members is compared in the methods that have both. The methods disagree on it if two put it in opposite orders, each by more than any stated margin, and it's otherwise too close to tell if one is within that margin. Signs are counted likewise. A percentage is null where the mean size is within the margin. Agreement between methods doesn't show that they're right.", "quantities": [{"quantity": "the mean surface energy of its two faces, in J/m²", "methods_and_checks": ["Single points, in VASP unless another code is named, on r²SCAN+rVV10 structures that the learned potential PET-MAD searched, at 0 K with static nuclei. One-shot HSE06 is HSE06's energy and levels on r²SCAN+rVV10's orbitals, without self-consistency. r²SCAN+rVV10's bare surface energies, as means over Wulff shapes, against 17 measured on oxides, nearly all by calorimetry on powders: 28% off on average (our mark is 25%), and 7 are too large in size; the changes between them are 79% off (mark 50%), and 37 of 49 go the right way. This missed our marks. The measurements disagree too: monoclinic ZrO2 has 3.45 J/m² by its heat of solution (Radha et al., 2009), and 1.93 by that of adsorbing water (Drazin and Castro, 2015). r²SCAN+rVV10's shifts of the outer atoms, against 18 from diffraction on TiO2, Al2O3, MgO and ZnO: 64% off on average (our mark is 40%), and 12 are too large in size; 16 of 18 have the right sign. This missed our marks. A search with twice the effort, from another seed, found a lower form, by over 0.02 J/m², in 0 of 40 bare films that keep their phase. The largest gain was 0.00 J/m², or 0% of their mean surface energy. The records give the forms so found, but a film with no such start may have missed as much."], "members": [{"member": "HfO2", "r²SCAN+rVV10": 2.022, "r²SCAN": 1.796, "PBEsol": 1.668, "LDA": 1.873, "one-shot HSE06": 1.652, "HSE06": 1.647}, {"member": "ZrO2", "note": "It has left its phase, as it was cut. ZrO2's free Pbcn crystal isn't quite a minimum in r²SCAN+rVV10. "}, {"member": "Hf0.5Zr0.5O2", "r²SCAN+rVV10": 1.938, "r²SCAN": 1.718, "PBEsol": 1.597, "LDA": 1.805, "one-shot HSE06": 1.587, "HSE06": 1.583}], "agreement": {"margin": 0.02, "all methods": {"on_each_member's_sign": {"agree": 2, "disagree": 0}, "on_each_pair's_order": {"agree": 1, "disagree": 0}}, "r²SCAN against r²SCAN+rVV10": {"on_each_member's_sign": {"agree": 2, "disagree": 0}, "on_each_pair's_order": {"agree": 1, "disagree": 0}, "mean_difference": -0.223, "mean_absolute_difference_as_percent_of_the_mean_size": 11.3, "mean_absolute_difference_in_changes_between_members_as_percent_of_their_mean_size": 7.1}, "PBEsol against r²SCAN+rVV10": {"on_each_member's_sign": {"agree": 2, "disagree": 0}, "on_each_pair's_order": {"agree": 1, "disagree": 0}, "mean_difference": -0.347, "mean_absolute_difference_as_percent_of_the_mean_size": 17.6, "mean_absolute_difference_in_changes_between_members_as_percent_of_their_mean_size": 15.5}, "LDA against r²SCAN+rVV10": {"on_each_member's_sign": {"agree": 2, "disagree": 0}, "on_each_pair's_order": {"agree": 1, "disagree": 0}, "mean_difference": -0.141, "mean_absolute_difference_as_percent_of_the_mean_size": 7.1, "mean_absolute_difference_in_changes_between_members_as_percent_of_their_mean_size": 19.0}, "one-shot HSE06 against r²SCAN+rVV10": {"on_each_member's_sign": {"agree": 2, "disagree": 0}, "on_each_pair's_order": {"agree": 1, "disagree": 0}, "mean_difference": -0.36, "mean_absolute_difference_as_percent_of_the_mean_size": 18.2, "mean_absolute_difference_in_changes_between_members_as_percent_of_their_mean_size": 22.6}, "HSE06 against r²SCAN+rVV10": {"on_each_member's_sign": {"agree": 2, "disagree": 0}, "on_each_pair's_order": {"agree": 1, "disagree": 0}, "mean_difference": -0.365, "mean_absolute_difference_as_percent_of_the_mean_size": 18.4, "mean_absolute_difference_in_changes_between_members_as_percent_of_their_mean_size": 23.8}}}, {"quantity": "the film's energy over the compound's usual crystal, in meV per cation", "methods_and_checks": ["Single points, in VASP unless another code is named, on r²SCAN+rVV10 structures that the learned potential PET-MAD searched, at 0 K with static nuclei. One-shot HSE06 is HSE06's energy and levels on r²SCAN+rVV10's orbitals, without self-consistency. r²SCAN+rVV10's bare surface energies, as means over Wulff shapes, against 17 measured on oxides, nearly all by calorimetry on powders: 28% off on average (our mark is 25%), and 7 are too large in size; the changes between them are 79% off (mark 50%), and 37 of 49 go the right way. This missed our marks. The measurements disagree too: monoclinic ZrO2 has 3.45 J/m² by its heat of solution (Radha et al., 2009), and 1.93 by that of adsorbing water (Drazin and Castro, 2015). r²SCAN+rVV10's shifts of the outer atoms, against 18 from diffraction on TiO2, Al2O3, MgO and ZnO: 64% off on average (our mark is 40%), and 12 are too large in size; 16 of 18 have the right sign. This missed our marks. A search with twice the effort, from another seed, found a lower form, by over 0.02 J/m², in 0 of 40 bare films that keep their phase. The largest gain was 0.00 J/m², or 0% of their mean surface energy. The records give the forms so found, but a film with no such start may have missed as much."], "members": [{"member": "HfO2", "r²SCAN+rVV10": 561.5, "r²SCAN": 484.5, "PBEsol": 497.1, "LDA": 593.5, "one-shot HSE06": 425.9, "HSE06": 424.9}, {"member": "ZrO2", "note": "It has left its phase, as it was cut. ZrO2's free Pbcn crystal isn't quite a minimum in r²SCAN+rVV10. ", "r²SCAN+rVV10": 507.5, "r²SCAN": 452.6, "PBEsol": 436.9, "LDA": 505.9, "one-shot HSE06": 437.2, "HSE06": 436.8}, {"member": "Hf0.5Zr0.5O2", "r²SCAN+rVV10": 558.0, "r²SCAN": 485.2, "PBEsol": 497.8, "LDA": 591.2, "one-shot HSE06": 431.5, "HSE06": 432.5}], "agreement": {"margin": 3.0, "all methods": {"on_each_member's_sign": {"agree": 3, "disagree": 0}, "on_each_pair's_order": {"agree": 0, "disagree": 3}}, "r²SCAN against r²SCAN+rVV10": {"on_each_member's_sign": {"agree": 3, "disagree": 0}, "on_each_pair's_order": {"agree": 2, "disagree": 0, "too_close_to_tell": 1}, "mean_difference": -68.2, "mean_absolute_difference_as_percent_of_the_mean_size": 12.6, "mean_absolute_difference_in_changes_between_members_as_percent_of_their_mean_size": 40.9}, "PBEsol against r²SCAN+rVV10": {"on_each_member's_sign": {"agree": 3, "disagree": 0}, "on_each_pair's_order": {"agree": 2, "disagree": 0, "too_close_to_tell": 1}, "mean_difference": -65.1, "mean_absolute_difference_as_percent_of_the_mean_size": 12.0, "mean_absolute_difference_in_changes_between_members_as_percent_of_their_mean_size": 19.3}, "LDA against r²SCAN+rVV10": {"on_each_member's_sign": {"agree": 3, "disagree": 0}, "on_each_pair's_order": {"agree": 2, "disagree": 0, "too_close_to_tell": 1}, "mean_difference": 21.2, "mean_absolute_difference_as_percent_of_the_mean_size": 4.1, "mean_absolute_difference_in_changes_between_members_as_percent_of_their_mean_size": 64.4}, "one-shot HSE06 against r²SCAN+rVV10": {"on_each_member's_sign": {"agree": 3, "disagree": 0}, "on_each_pair's_order": {"agree": 0, "disagree": 3}, "mean_difference": -111.0, "mean_absolute_difference_as_percent_of_the_mean_size": 20.4, "mean_absolute_difference_in_changes_between_members_as_percent_of_their_mean_size": 120.9}, "HSE06 against r²SCAN+rVV10": {"on_each_member's_sign": {"agree": 3, "disagree": 0}, "on_each_pair's_order": {"agree": 0, "disagree": 3}, "mean_difference": -111.0, "mean_absolute_difference_as_percent_of_the_mean_size": 20.5, "mean_absolute_difference_in_changes_between_members_as_percent_of_their_mean_size": 122.0}}}, {"quantity": "the film's gap, in eV", "methods_and_checks": ["Single points, in VASP unless another code is named, on r²SCAN+rVV10 structures that the learned potential PET-MAD searched, at 0 K with static nuclei. One-shot HSE06 is HSE06's energy and levels on r²SCAN+rVV10's orbitals, without self-consistency. The crystals' ionisation energies in HSE06, one-shot or self-consistent, against 9 from photoemission on oxides and GaN: 7% off on average (our mark is 10%), and 3 are too large in size; the changes between them are 71% off (mark 50%), and 24 of 27 go the right way. This missed our marks. A search with twice the effort, from another seed, found a lower form, by over 0.02 J/m², in 0 of 40 bare films that keep their phase. The largest gain was 0.00 J/m², or 0% of their mean surface energy. The records give the forms so found, but a film with no such start may have missed as much. One-shot gaps are wider than self-consistent ones by 10% in TiO2, 32% in CeO2, and within 5% of them in our other compounds that had both."], "members": [{"member": "HfO2", "r²SCAN+rVV10": 4.13, "one-shot HSE06": 5.25, "HSE06": 5.14}, {"member": "ZrO2", "note": "It has left its phase, as it was cut. ZrO2's free Pbcn crystal isn't quite a minimum in r²SCAN+rVV10. ", "r²SCAN+rVV10": 3.99, "one-shot HSE06": 5.14, "HSE06": 5.04}, {"member": "Hf0.5Zr0.5O2", "r²SCAN+rVV10": 4.11, "one-shot HSE06": 5.24, "HSE06": 5.14}], "agreement": {"margin": 0.05, "all methods": {"on_each_member's_sign": {"agree": 3, "disagree": 0}, "on_each_pair's_order": {"agree": 2, "disagree": 0, "too_close_to_tell": 1}}, "one-shot HSE06 against r²SCAN+rVV10": {"on_each_member's_sign": {"agree": 3, "disagree": 0}, "on_each_pair's_order": {"agree": 2, "disagree": 0, "too_close_to_tell": 1}, "mean_difference": 1.13, "mean_absolute_difference_as_percent_of_the_mean_size": 27.8, "mean_absolute_difference_in_changes_between_members_as_percent_of_their_mean_size": 21.4}, "HSE06 against r²SCAN+rVV10": {"on_each_member's_sign": {"agree": 3, "disagree": 0}, "on_each_pair's_order": {"agree": 2, "disagree": 0, "too_close_to_tell": 1}, "mean_difference": 1.03, "mean_absolute_difference_as_percent_of_the_mean_size": 25.3, "mean_absolute_difference_in_changes_between_members_as_percent_of_their_mean_size": 28.6}}}, {"quantity": "the crystal's ionisation energy through the film's faces, as their mean, in eV", "methods_and_checks": ["Single points, in VASP unless another code is named, on r²SCAN+rVV10 structures that the learned potential PET-MAD searched, at 0 K with static nuclei. One-shot HSE06 is HSE06's energy and levels on r²SCAN+rVV10's orbitals, without self-consistency. The crystals' ionisation energies in HSE06, one-shot or self-consistent, against 9 from photoemission on oxides and GaN: 7% off on average (our mark is 10%), and 3 are too large in size; the changes between them are 71% off (mark 50%), and 24 of 27 go the right way. This missed our marks. A search with twice the effort, from another seed, found a lower form, by over 0.02 J/m², in 0 of 40 bare films that keep their phase. The largest gain was 0.00 J/m², or 0% of their mean surface energy. The records give the forms so found, but a film with no such start may have missed as much. One-shot gaps are wider than self-consistent ones by 10% in TiO2, 32% in CeO2, and within 5% of them in our other compounds that had both."], "members": [{"member": "HfO2", "r²SCAN+rVV10": 7.67, "one-shot HSE06": 8.42, "HSE06": 8.4}, {"member": "ZrO2", "note": "It has left its phase, as it was cut. ZrO2's free Pbcn crystal isn't quite a minimum in r²SCAN+rVV10. "}, {"member": "Hf0.5Zr0.5O2", "r²SCAN+rVV10": 7.49, "one-shot HSE06": 8.24, "HSE06": 8.23}], "agreement": {"margin": 0.05, "all methods": {"on_each_member's_sign": {"agree": 2, "disagree": 0}, "on_each_pair's_order": {"agree": 1, "disagree": 0}}, "one-shot HSE06 against r²SCAN+rVV10": {"on_each_member's_sign": {"agree": 2, "disagree": 0}, "on_each_pair's_order": {"agree": 1, "disagree": 0}, "mean_difference": 0.75, "mean_absolute_difference_as_percent_of_the_mean_size": 9.9, "mean_absolute_difference_in_changes_between_members_as_percent_of_their_mean_size": 0.0}, "HSE06 against r²SCAN+rVV10": {"on_each_member's_sign": {"agree": 2, "disagree": 0}, "on_each_pair's_order": {"agree": 1, "disagree": 0}, "mean_difference": 0.735, "mean_absolute_difference_as_percent_of_the_mean_size": 9.7, "mean_absolute_difference_in_changes_between_members_as_percent_of_their_mean_size": 5.6}}}, {"quantity": "the mean surface stress, in N/m", "methods_and_checks": ["Single points, in VASP unless another code is named, on r²SCAN+rVV10 structures that the learned potential PET-MAD searched, at 0 K with static nuclei. One-shot HSE06 is HSE06's energy and levels on r²SCAN+rVV10's orbitals, without self-consistency. It hasn't been checked against measurements. A search with twice the effort, from another seed, found a lower form, by over 0.02 J/m², in 0 of 40 bare films that keep their phase. The largest gain was 0.00 J/m², or 0% of their mean surface energy. The records give the forms so found, but a film with no such start may have missed as much."], "members": [{"member": "HfO2", "r²SCAN+rVV10": 0.1}, {"member": "ZrO2", "note": "It has left its phase, as it was cut. ZrO2's free Pbcn crystal isn't quite a minimum in r²SCAN+rVV10. "}, {"member": "Hf0.5Zr0.5O2", "r²SCAN+rVV10": -0.15}]}]}